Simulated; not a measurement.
{"formula": "NpRh2Ge2", "space_group": "I4/mmm", "property": "Bader charges", "method": {"name": "r²SCAN, with Bader's analysis of the density", "program": "our DFT code", "known_error": "In our tests on over 100 crystals, our DFT code's and VASP's mean charges of an element differed by 0.01 e in the median, and by about 0.3 e at most, in perchlorates, where our DFT code's match a calculation with all the electrons."}, "notes": ["A Bader charge is not an oxidation state: in a salt it's usually smaller, and in an alloy it also counts how the atoms share the space.", "Our own script averages the atoms' charges, and gives any maximum of the density on a bond between two like atoms of a non-metal or metalloid to those atoms.", "Electrons between the atoms, as in an electride, count as an atom's unless the density has a maximum there.", "The values leave out spin–orbit coupling.", "The remaining notes are on the crystal's structure and ground state.", "A partly filled 5f shell has several states in r²SCAN, and a calculation can end in one that is up to 0.1 eV per atom above the lowest, with another gap and another ranking of the magnetic orders. In our tests, r²SCAN's volumes for metals with moments on uranium, plutonium or americium ran from 6% too small to 15% too large.", "The ground state's moments on neptunium are the spins alone, without the orbital moments that spin–orbit coupling brings. The real moments on neptunium, and their order, may be quite different, and in many such metals they vanish.", "DFT can miss strong correlation in the 5f bands of neptunium, so the real states at the Fermi level may be quite different.", "r²SCAN can give a metal moments that are too large, or that the real one lacks, and can choose the wrong order."], "caution": "The crystal's structure or ground state is in some doubt; see the notes after the results.", "values": {"mean_charges_e": {"Np": 1.53, "Rh": -0.63, "Ge": -0.14}, "mean_basin_volumes_Å3": {"Np": 21.1, "Rh": 18.0, "Ge": 16.2}}, "structure": {"cell": {"a": 4.133, "c": 10.483}, "sites": [["Np", "2a", 0, 0, 0], ["Rh", "4d", 0, 0.5, 0.25], ["Ge", "4e", 0, 0, 0.3762]], "relaxed_in": "r²SCAN", "starting_structure": "a calculated one from the Materials Project"}, "ground_state": {"method": "r²SCAN", "program": "our DFT code", "energy_above_hull_meV_per_atom": 0, "magnetic_order": "ferromagnetic", "kind_of_order_is_decided_in_this_method": false}, "notes_on_the_results": {"notes": ["The remaining notes are on the crystal's structure and ground state.", "The magnetic order is undecided, since an order that lay near or below parallel spins in rougher runs has no final run on this structure."]}, "run_times": {"this_property": ["Our DFT code, r²SCAN single point with Bader charges (10 atoms, 480 k-points, spin-polarised): 8.5 min on 16 vCPUs (AMD EPYC)."]}}